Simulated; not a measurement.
{"formula": "Sr2PdIn2", "space_group": "C2/m", "property": "relaxed structure and formation energy", "method": {"name": "r²SCAN", "program": "dft", "known_error": "On alloys and other crystals with few anions or none in our tests, it missed measured formation enthalpies by 0.05 eV per atom and volumes by 1.5% on average. Its competing phases and elements may have used any of our builds. Put on one zero, their energies agreed within 0.13 meV per atom in nine of ten, but about one magnetic run in fifty ended in another state."}, "notes": ["A learned potential took the relaxation's first steps, and DFT finished it. No distortion of lower symmetry was looked for, except any that an order of spins or orbitals brings, so the crystal may be unstable against one.", "The hull is built from a list of measured and predicted phases of these elements, in the same method. Most of those were relaxed by a learned potential and then loosely by DFT, which in a few left the potential's cell as it was.", "In our tests the cohesive energies of 22 transition metals missed by 0.4 eV per atom on average, and a compound carries its elements' errors in proportion.", "The states at the Fermi level are averaged over about 0.1 eV.", "A label such as Sr1 counts that element's sites, in the structure's order.", "The formation energy is relative to fcc Sr (ferromagnetic in r²SCAN, unlike the real metal; the moments lower that metal by about 8 meV per Sr atom), fcc Pd (ferromagnetic in r²SCAN, unlike the real metal; the moments lower that metal by about 10 meV per Pd atom) and tetragonal In.", "Our list of phases has no other structure of this formula, so none was compared."], "structure": {"cell": {"a": 11.983, "b": 4.485, "c": 12.115, "beta": 113.84}, "sites": [["Sr", "4i", 0.0104, 0, 0.1646], ["Sr", "4i", 0.1918, 0, 0.6193], ["Pd", "4i", 0.3047, 0, 0.1741], ["In", "4i", 0.3138, 0, 0.9433], ["In", "4i", 0.4789, 0, 0.6163]], "relaxed_in": "r²SCAN", "before_relaxation": {"source": "a calculated one from the Alexandria database", "space_group": "C2/m", "cell": {"a": 11.932, "b": 4.526, "c": 12.182, "beta": 113.44}, "sites": [["Sr", "4i", 0.0098, 0, 0.165], ["Sr", "4i", 0.1919, 0, 0.6204], ["Pd", "4i", 0.3046, 0, 0.1756], ["In", "4i", 0.3174, 0, 0.9447], ["In", "4i", 0.4775, 0, 0.616]]}}, "values": {"formation_energy_eV_per_atom": -0.627, "energy_above_hull_meV_per_atom": 31, "cohesive_energy_eV_per_atom": 3.12, "band_gap_eV": 0.0, "states_at_fermi_level_per_eV_per_atom": 0.53, "unenhanced_sommerfeld_coefficient_mJ_per_K2_per_mol_of_atoms": 1.24, "density_g_per_cm3": 5.7, "volume_Å3_per_atom": 29.77, "magnetic_order": "none", "dimensions_of_bonding": 3, "is_polar": false, "nearest_neighbours_Å": {"Pd–In": 2.73, "Sr–Pd": 3.35}, "neighbours": {"Sr1": "3 Pd (2 at 3.37 and 1 at 3.48 Å), 7 In (2 at 3.44, 3 at 3.56 and 2 at 3.66 Å) and 4 Sr (1 at 3.89, 2 at 4.13 and 1 at 4.23 Å)", "Sr2": "2 Pd at 3.35 Å, 6 In at 3.39 to 3.59 Å and 6 Sr at 4.13 to 4.33 Å", "Pd": "4 In (2 at 2.73, 1 at 2.80 and 1 at 2.84 Å) and 5 Sr (2 at 3.35, 2 at 3.37 and 1 at 3.48 Å)", "In1": "3 Pd (2 at 2.73 and 1 at 2.84 Å), 2 In at 3.31 Å and 6 Sr (3 at 3.56, 1 at 3.59 and 2 at 3.66 Å)", "In2": "1 Pd at 2.80 Å, 1 In at 3.06 Å and 7 Sr at 3.39 to 3.56 Å"}, "lowest_mixture_of_other_formulas": [{"formula": "SrPdIn", "space_group": "Pnma", "share_of_atoms": 0.6, "formation_energy_eV_per_atom": -0.72, "structure_is_from": "the Materials Project"}, {"formula": "SrIn", "space_group": "Fdd2", "share_of_atoms": 0.4, "formation_energy_eV_per_atom": -0.564, "structure_is_from": "the Materials Project"}], "energy_above_that_mixture_meV_per_atom": 31}, "notes_on_the_results": {"notes": ["The relaxed crystal is itself among the listed phases, one from Alexandria.", "No moments survive from a start with parallel spins."]}, "run_times": {"relaxation_and_ground_state": ["The learned potential PET-MAD, first guess at the structure, which DFT may not use (10 atoms): 13 s on 4 vCPUs (AMD EPYC).", "r²SCAN single point, 2 runs (10 atoms): 12 s (135 k-points, light settings) and 28 s (36 k-points, spin-polarised) on 4 vCPUs (AMD EPYC).", "r²SCAN single point, 2 runs (10 atoms): 10 s (135 k-points, spin-polarised, light settings) and 16 s (400 k-points) on 16 vCPUs (AMD EPYC).", "r²SCAN relaxation (10 atoms, 135 k-points, 5 steps): 16 s on 16 vCPUs (AMD EPYC).", "r²SCAN single point with band energies (10 atoms, 180 k-points, bands at 236 k-points): 23 s on 16 vCPUs (AMD EPYC).", "Together these used 21 vCPU-minutes."]}}